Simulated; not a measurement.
{"material": "amorphous SiO₂/largely crystalline HfO₂ with an oxide layer of 50% Cs and 50% Hg", "family": "dipole layers between amorphous silica and largely crystalline hafnia", "design": {"dopant": "Hg", "codopant": "Cs", "share": 50}, "added_cations_1e14_per_cm2": {"Cs": 3.63, "Hg": 3.63}, "method": "Learned potentials made this structure. NEP89 quenched the two films, and PET-MAD relaxed them, and then, with every mass set to 25 u, melted the middle of the stack at 5000 K, held it at 3200 K for 4.5 ps, cooled it to 1400 K in 9 ps and then to 100 K, and relaxed it. r²SCAN at 500 eV (PAW, Γ point, dipole correction) then relaxed it for up to 12 steps, towards 0.12 eV/Å. Atoms tagged 0 stayed where the potentials put them, and those tagged 2 moved as one body. The undoped stacks' and crystalline oxides' values were calculated beforehand in the DFT code, with the same PAW files. A threshold shift is the vacuum step of a blank, which is the same stack with a layer of HfO₂, less this stack's.", "check_against_measurements": "This method missed its check: for six elements, differences between mean shifts were 0.32 V off, where 0.25 was allowed and predicting no change gives 0.44. That supports a large change's direction, and not its size. The other quantities are unchecked. No measured shift was compared for Cs. No measured shift was compared for Hg.", "limits": "There is no silicon channel, gate metal or fixed charge, and the layer was put at the interface by hand. The potentials have no explicit long-range electrostatics. PET-MAD's energies favour large dipoles more than r²SCAN's do, so it probably exaggerates differences between layers. The slab's free faces can set its gap. The melt's height is fixed by an assumed volume for each oxide, which the added thickness mostly repeats.", "note": "This is one small glass. Its step scatters from glass to glass by 0.6 to 1.2 V, depending on the layer, so only the mean of many is a prediction. A state's shares are as the DFT code divides it among the atoms, and another division would give other shares.", "zero_of_the_shifts": "The blank only adds HfO₂ to HfO₂, which should shift nothing, yet its vacuum step lies 0.26 ± 0.05 V from that of the stack with no layer, for an unknown cause. So the zero of these shifts is unsure by about that much, and those from the blank were mostly more negative than the measured ones.", "threshold_shift_of_all_cells_V": {"mean": -1.656, "standard_error": 0.107, "cells": 99, "mean_from_the_stack_with_no_layer": -1.392}, "r2SCAN": {"vacuum_step_hafnia_less_silica_eV": -1.028, "slab_gap_eV": 1.579, "highest_filled_state_shares": {"O": 0.94, "Si": 0.06, "Hf": 0.0, "Cs": 0.0, "Hg": 0.0}, "lowest_empty_state_shares": {"O": 0.51, "Si": 0.04, "Hf": 0.05, "Cs": 0.02, "Hg": 0.38}, "threshold_shift_V": -0.833, "largest_force_left_eV_per_angstrom": 0.189, "dopants": {"Cs": {"effective_coordination_number": 5.43, "oxygen_bond_angstrom": 3.142, "share_of_its_oxygens_on_Si": 0.71, "share_of_its_oxygens_on_Hf": 0.38}, "Hg": {"effective_coordination_number": 2.03, "oxygen_bond_angstrom": 2.012, "share_of_its_oxygens_on_Si": 0.88, "share_of_its_oxygens_on_Hf": 0.12}}, "Si_O_Si_bridges": 42, "oxygens_on_one_Si": 12, "O_O_bonds": 0}, "structure_from_the_learned_potentials": {"cell_angstrom": [10.5, 10.5, 30.0], "elements": "O O O O Si O Si O O O O O Si O O Si Si Si O Si Si O O O Si O Si O O Si O O O Si O O O O O Si Si O O Si O O O O O Si Si O O O O O O Si Si O Si O O O Si Si O O Si O O Si O Hf Hf O O O O O O O O O O O O Hf O O Hf Hf O O O Hf Hf O O Hf O Hf Hf O Hf Hf Hf Hf O O Hf O Hf O O O O O O O O O O Hf O O O O Hf Hf Hf Hf O O O O Hf O Hf O O Hf O O Cs Hg Hg Hg Cs Cs O O O O O Hg Cs O", "tags": "01001111001000010100011011110001001000001110110010001011111100011010110121211222221112211222122211121112112111222212111121112122211212222221211111111111111111", "positions_angstrom": [[7.958, 3.794, 7.816], [6.439, 8.797, 10.18], [5.118, 6.359, 5.516], [9.864, 5.05, 6.265], [2.198, 9.889, 9.821], [0.625, 3.205, 9.869], [1.314, 7.52, 11.5], [4.362, 10.001, 12.485], [9.252, 0.925, 7.967], [0.346, 1.408, 5.834], [4.287, 4.623, 11.8], [6.62, 9.999, 7.83], [1.799, 3.466, 8.778], [5.679, 4.941, 7.604], [5.818, 0.955, 5.656], [7.239, 7.901, 13.904], [1.825, 1.175, 6.512], [4.393, 8.774, 13.572], [1.164, 7.209, 6.722], [4.845, 2.131, 6.207], [5.746, 4.946, 5.972], [6.011, 3.724, 9.891], [4.731, 2.079, 11.393], [1.703, 10.051, 6.517], [1.834, 2.013, 14.223], [4.114, 7.273, 12.905], [6.617, 7.342, 10.794], [6.994, 7.374, 12.354], [5.318, 7.782, 7.845], [0.31, 5.913, 7.296], [3.46, 8.271, 6.17], [0.68, 0.866, 14.326], [8.858, 8.914, 8.996], [5.643, 9.071, 8.778], [3.346, 9.022, 14.825], [2.117, 8.838, 8.596], [7.311, 4.863, 5.507], [4.976, 3.59, 5.455], [1.847, 2.175, 7.8], [2.095, 8.552, 6.997], [9.258, 7.433, 9.53], [10.409, 7.382, 10.696], [2.109, 8.87, 11.134], [9.296, 1.217, 6.337], [5.854, 8.744, 14.265], [3.279, 3.624, 9.544], [4.357, 10.012, 9.096], [9.771, 6.56, 8.322], [7.914, 6.658, 10.091], [6.4, 3.652, 8.288], [5.002, 7.804, 6.245], [8.697, 2.614, 5.761], [7.481, 6.661, 14.817], [8.28, 0.032, 5.788], [0.588, 10.404, 9.622], [2.985, 1.559, 13.189], [2.39, 6.301, 11.189], [9.514, 10.459, 9.245], [3.719, 0.894, 11.894], [8.418, 9.064, 13.851], [6.719, 10.214, 6.192], [3.318, 1.574, 5.934], [5.481, 2.404, 7.717], [2.572, 2.372, 15.645], [1.738, 2.414, 17.063], [8.514, 4.124, 6.319], [2.673, 0.727, 10.688], [6.064, 8.851, 5.568], [4.53, 3.487, 10.581], [5.176, 6.608, 10.599], [1.253, 4.799, 8.029], [3.965, 6.242, 11.619], [6.303, 2.31, 22.721], [8.772, 9.282, 20.444], [7.768, 2.307, 24.114], [10.132, 9.195, 18.892], [10.18, 4.135, 20.861], [1.05, 5.81, 22.724], [1.05, 9.314, 22.721], [1.053, 2.313, 22.731], [9.026, 9.323, 22.523], [3.814, 7.564, 24.48], [7.313, 9.299, 18.88], [10.168, 0.423, 20.868], [10.196, 5.873, 18.904], [6.62, 4.055, 24.543], [3.777, 9.324, 22.524], [0.86, 0.347, 19.136], [5.101, 2.249, 18.951], [3.812, 4.061, 24.491], [5.19, 7.558, 23.014], [7.773, 5.807, 24.113], [6.531, 3.905, 16.912], [1.375, 7.562, 24.533], [9.028, 2.311, 22.532], [5.184, 0.56, 23.013], [6.325, 4.046, 18.742], [4.805, 9.345, 18.615], [7.478, 5.971, 18.77], [10.434, 0.563, 23.016], [4.93, 0.459, 20.849], [6.293, 7.498, 19.262], [3.521, 9.314, 20.381], [6.626, 7.558, 24.539], [3.606, 5.76, 20.368], [6.311, 0.588, 19.337], [7.773, 9.311, 24.11], [3.645, 2.417, 20.331], [7.658, 0.534, 20.803], [2.434, 7.562, 20.768], [2.522, 5.81, 24.11], [6.3, 9.309, 22.724], [2.521, 2.311, 24.118], [9.06, 4.062, 24.487], [2.396, 4.055, 20.583], [1.368, 0.56, 24.542], [2.557, 2.735, 18.452], [4.967, 5.846, 18.841], [2.185, 5.908, 18.821], [7.72, 4.008, 20.371], [9.06, 0.559, 24.488], [10.176, 7.567, 20.905], [4.901, 4.081, 20.844], [8.779, 5.761, 20.384], [6.617, 0.56, 24.539], [1.126, 0.918, 17.218], [3.81, 0.563, 24.487], [1.372, 4.064, 24.545], [10.438, 7.563, 23.011], [8.862, 2.295, 20.406], [0.986, 7.515, 19.367], [10.436, 4.059, 23.019], [7.648, 7.536, 20.744], [9.027, 5.813, 22.527], [9.064, 7.564, 24.48], [3.78, 5.808, 22.527], [2.521, 9.314, 24.108], [3.777, 2.315, 22.532], [5.185, 4.056, 23.018], [0.735, 3.688, 17.07], [6.301, 5.806, 22.728], [0.935, 4.168, 19.138], [4.945, 7.653, 20.792], [7.625, 2.01, 18.767], [4.36, 5.184, 15.716], [8.507, 10.096, 12.135], [3.996, 9.248, 16.737], [0.892, 9.458, 13.762], [10.011, 6.028, 15.793], [7.436, 4.299, 12.763], [8.697, 0.647, 10.495], [2.148, 9.137, 18.793], [2.458, 0.64, 20.362], [0.979, 7.556, 13.1], [1.1, 3.395, 13.741], [0.875, 3.327, 11.773], [8.739, 1.368, 16.171], [10.443, 2.262, 19.166]]}, "structure_after_r2SCAN": {"cell_angstrom": [10.5, 10.5, 30.0], "elements": "O O O O Si O Si O O O O O Si O O Si Si Si O Si Si O O O Si O Si O O Si O O O Si O O O O O Si Si O O Si O O O O O Si Si O O O O O O Si Si O Si O O O Si Si O O Si O O Si O Hf Hf O O O O O O O O O O O O Hf O O Hf Hf O O O Hf Hf O O Hf O Hf Hf O Hf Hf Hf Hf O O Hf O Hf O O O O O O O O O O Hf O O O O Hf Hf Hf Hf O O O O Hf O Hf O O Hf O O Cs Hg Hg Hg Cs Cs O O O O O Hg Cs O", "tags": "01001111001000010100011011110001001000001110110010001011111100011010110121211222221112211222122211121112112111222212111121112122211212222221211111111111111111", "positions_angstrom": [[7.958, 3.794, 7.816], [6.412, 8.669, 10.179], [5.118, 6.359, 5.516], [9.864, 5.05, 6.265], [1.926, 9.781, 9.88], [0.728, 3.279, 9.99], [1.196, 7.324, 11.504], [4.422, 9.708, 12.17], [9.252, 0.925, 7.967], [0.346, 1.408, 5.834], [4.201, 4.464, 11.72], [6.62, 9.999, 7.83], [1.799, 3.466, 8.778], [5.679, 4.941, 7.604], [5.818, 0.955, 5.656], [7.169, 7.622, 13.789], [1.825, 1.175, 6.512], [4.382, 8.589, 13.37], [1.164, 7.209, 6.722], [4.845, 2.131, 6.207], [5.746, 4.946, 5.972], [6.036, 3.696, 9.878], [4.738, 1.901, 11.166], [1.703, 10.051, 6.517], [2.068, 1.595, 14.111], [4.056, 7.077, 12.774], [6.513, 7.165, 10.713], [6.918, 7.022, 12.256], [5.318, 7.782, 7.845], [0.31, 5.913, 7.296], [3.46, 8.271, 6.17], [0.715, 0.683, 14.021], [8.858, 8.914, 8.996], [5.643, 9.071, 8.778], [3.311, 8.898, 14.568], [2.117, 8.838, 8.596], [7.311, 4.863, 5.507], [4.976, 3.59, 5.455], [1.847, 2.175, 7.8], [2.095, 8.552, 6.997], [9.179, 7.406, 9.506], [10.254, 7.239, 10.729], [1.887, 8.738, 11.148], [9.296, 1.217, 6.337], [5.836, 8.572, 14.065], [3.316, 3.581, 9.445], [4.357, 10.012, 9.096], [9.771, 6.56, 8.322], [7.82, 6.579, 9.918], [6.4, 3.652, 8.288], [5.002, 7.804, 6.245], [8.697, 2.614, 5.761], [7.342, 6.485, 14.839], [8.28, 0.032, 5.788], [0.418, 10.37, 9.68], [3.196, 1.204, 13.038], [2.303, 6.166, 11.066], [9.375, 10.465, 9.252], [3.811, 0.632, 11.643], [8.391, 8.746, 13.654], [6.719, 10.214, 6.192], [3.318, 1.574, 5.934], [5.481, 2.404, 7.717], [2.783, 1.492, 15.57], [1.785, 1.318, 16.852], [8.514, 4.124, 6.319], [2.586, 0.586, 10.602], [6.064, 8.851, 5.568], [4.534, 3.368, 10.506], [5.064, 6.467, 10.441], [1.253, 4.799, 8.029], [3.889, 6.078, 11.498], [6.266, 1.142, 22.452], [8.743, 8.126, 20.173], [7.73, 1.14, 23.844], [10.101, 8.05, 18.622], [10.142, 2.952, 20.59], [1.013, 4.642, 22.455], [1.013, 8.147, 22.451], [1.016, 1.146, 22.461], [8.988, 8.156, 22.254], [3.777, 6.396, 24.21], [7.263, 8.13, 18.64], [10.143, -0.737, 20.59], [10.17, 4.706, 18.649], [6.583, 2.888, 24.274], [3.74, 8.157, 22.255], [0.834, -0.806, 18.845], [5.06, 1.103, 18.673], [3.775, 2.894, 24.221], [5.153, 6.391, 22.745], [7.735, 4.639, 23.843], [6.637, 2.855, 16.666], [1.338, 6.395, 24.263], [8.991, 1.143, 22.262], [5.147, -0.607, 22.744], [6.3, 2.882, 18.5], [4.739, 8.379, 18.34], [7.476, 4.83, 18.503], [10.397, -0.605, 22.746], [4.893, -0.677, 20.597], [6.282, 6.338, 18.997], [3.482, 8.177, 20.111], [6.588, 6.39, 24.27], [3.579, 4.606, 20.102], [6.265, -0.568, 19.076], [7.735, 8.144, 23.84], [3.62, 1.266, 20.089], [7.628, -0.628, 20.534], [2.396, 6.414, 20.501], [2.485, 4.642, 23.84], [6.262, 8.142, 22.455], [2.484, 1.144, 23.849], [9.023, 2.894, 24.218], [2.364, 2.907, 20.369], [1.331, -0.608, 24.273], [2.523, 1.598, 18.28], [4.958, 4.668, 18.581], [2.164, 4.737, 18.583], [7.692, 2.854, 20.091], [9.022, -0.608, 24.219], [10.141, 6.404, 20.626], [4.878, 2.92, 20.574], [8.76, 4.608, 20.125], [6.58, -0.607, 24.269], [1.261, -0.222, 16.91], [3.773, -0.605, 24.217], [1.334, 2.896, 24.275], [10.4, 6.395, 22.742], [8.831, 1.118, 20.13], [0.97, 6.357, 19.094], [10.399, 2.892, 22.749], [7.61, 6.366, 20.488], [8.99, 4.645, 22.258], [9.027, 6.396, 24.211], [3.742, 4.64, 22.258], [2.484, 8.147, 23.839], [3.74, 1.147, 22.263], [5.147, 2.889, 22.749], [0.713, 2.531, 16.846], [6.264, 4.638, 22.458], [0.915, 3.019, 18.906], [4.908, 6.513, 20.492], [7.581, 0.859, 18.502], [4.59, 4.356, 15.314], [8.381, 9.915, 12.042], [3.879, 8.676, 16.512], [0.848, 9.185, 13.748], [9.106, 4.58, 15.855], [8.558, 3.94, 11.27], [8.528, 0.639, 10.48], [2.123, 7.978, 18.521], [2.411, -0.515, 20.086], [0.916, 7.263, 13.091], [1.663, 3.162, 13.82], [1.35, 3.242, 11.862], [8.659, 0.656, 15.879], [10.391, 1.079, 18.865]]}, "run_times": ["melt and quench of 2 cells with the learned potential PET-MAD, 64 runs (158 atoms): 2,548 to 8,130 s each on 4 vCPUs (AMD EPYC, Intel Xeon).", "r²SCAN relaxation, 119 runs (158 atoms): 164 to 1,508 s each on 16 vCPUs (AMD EPYC, Intel Xeon).", "HSE06 single point, 3 runs (158 atoms): 474 to 675 s each on 16 vCPUs (AMD EPYC)."]}